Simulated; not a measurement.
{"formula": "Na3Fe2PdO6", "space_group": "C2/m", "property": "band gap", "method": {"name": "HSE06, without phonons or spin–orbit coupling", "program": "dft", "known_error": "In our tests on 44 magnetic insulators of 3d metals, HSE06 missed the measured gap, mostly an edge of absorption, by 0.7 eV on average, and was usually too wide."}, "notes": ["Whether the gap is direct is judged in the zone of the magnetic cell, which is twice as large as the crystal's primitive cell and folds its bands.", "Excitations within a partly filled d shell can absorb light far below this gap.", "The remaining notes are on the crystal's structure and ground state.", "r²SCAN+U can choose the wrong magnetic order, or give one to a crystal that really has none."], "caution": "Some of these results are doubtful; see the notes after them.", "structure": {"cell": {"a": 5.407, "b": 9.059, "c": 5.678, "beta": 110.19}, "sites": [["Na", "2a", 0, 0, 0], ["Na", "4g", 0, 0.3358, 0], ["Fe", "4h", 0, 0.1632, 0.5], ["Pd", "2d", 0, 0.5, 0.5], ["O", "4i", 0.2121, 0, 0.7193], ["O", "8j", 0.2354, 0.3307, 0.6986]], "relaxed_in": "r²SCAN+U (U = 2.5 eV on Fe)", "starting_structure": "a calculated one from the Alexandria database"}, "values": {"band_gap_eV": 2.69, "gap_type": "indirect, but nearly direct", "least_direct_gap_eV": 2.71, "sizes_of_the_largest_moments_within_atomic_spheres_μB": {"Fe": 4.03, "Pd": 0.56, "O": 0.38}}, "ground_state": {"method": "r²SCAN+U", "program": "dft", "energy_above_hull_meV_per_atom": 36, "band_gap_eV": 1.36, "magnetic_order": "antiferromagnetic"}, "notes_on_the_results": {"notes": ["HSE06 can hold up moments and open a false gap in a compound of a 4d or 5d metal that is really a metal, as many ruthenates and molybdates are."]}, "run_times": {"this_property": ["HSE06 single point with band energies (24 atoms, 36 k-points, bands at 9 k-points, spin-polarised): 80 s on 16 vCPUs (Intel Xeon)."]}}